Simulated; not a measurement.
{"formula": "PbBiMnO6", "space_group": "P-31c", "property": "electric field gradients and quadrupole couplings", "method": {"name": "r²SCAN", "program": "dft", "known_error": "In our tests on 74 crystals, none a known magnet or with a U, 83 quadrupole couplings lay typically 10% from the measured ones, but small ones can be far off, and in four salts with nearly degenerate d orbitals Fe's Mössbauer splittings were mostly 1.6 to 3 times too large."}, "notes": ["The gradients are for atoms at rest. Vzz is the tensor's principal value of largest size. A coupling is the size of eQVzz/h, for the isotope's tabulated quadrupole moment Q (Stone, IAEA, INDC(NDS)-0833, 2021, and for Bi arXiv:2503.19488). The gradients are calculated with harder PAW data than usual, which can change the gradients at elements other than Bi by about a tenth.", "Spin–orbit coupling is left out, which can move the gradients at and beside Pb and Bi. In our tests it moved some heavy elements' by next to nothing, and Bi's in Bi₂Se₃ by over half.", "The remaining notes are on the crystal's structure and ground state.", "Without a U, r²SCAN can turn an insulating oxide or halide with moments into a metal.", "r²SCAN can give a metal moments that are too large, or that the real one lacks, and can choose the wrong order."], "caution": "Some of these results are doubtful; see the notes after them.", "structure": {"cell": {"a": 5.293, "c": 9.676}, "sites": [["Pb", "2b", 0, 0, 0], ["Bi", "2c", "1/3", "2/3", 0.25], ["Mn", "2d", "2/3", "1/3", 0.25], ["O", "12i", 0.0302, 0.3819, 0.6381]], "relaxed_in": "r²SCAN", "starting_structure": "a calculated one from the Alexandria database"}, "values": {"sites": {"Pb": {"Vzz_1e21_V_per_m2": -4.2, "asymmetry": 0.2}, "Bi": {"Vzz_1e21_V_per_m2": 17.6, "asymmetry": 0.12, "Vzz_axis": "along c", "isotope": "209Bi", "quadrupole_coupling_size_MHz": 179, "highest_NQR_line_MHz": 29.9}, "Mn": {"Vzz_1e21_V_per_m2": 0.47, "asymmetry": 0.25, "isotope": "55Mn", "quadrupole_coupling_size_MHz": 3.79, "highest_NQR_line_MHz": 1.12}, "O": {"Vzz_1e21_V_per_m2": -11.2, "asymmetry": 0.25, "isotope": "17O", "quadrupole_coupling_size_MHz": 6.93, "highest_NQR_line_MHz": 2.05}}}, "ground_state": {"method": "r²SCAN", "program": "dft", "energy_above_hull_meV_per_atom": 110, "magnetic_order": "antiferromagnetic"}, "notes_on_the_results": {"notes": ["By Löwdin's projections, Bi's p orbital along the axis of Vzz holds 0.54 electrons, and the two across it 0.57 each on average. These counts move charge from anions to cations, so they compare only between sites with like neighbours, and to about 0.03 electron. In our tests an imbalance of under 0.2 electron followed the gradient poorly.", "At Pb, Mn and O, a coarser mesh of k-points may change the gradient by up to a quarter, or by 0.04 × 10²¹ V/m² where it is small.", "The gradients are those of the magnetic state, whose order, uneven filling of the orbitals or slight distortion can give a site a gradient or an asymmetry that the structure's symmetry forbids. Where it makes a site's atoms differ, the largest is given. Vzz runs from −11.2 to −10.7 at O. An NQR line leaves out the hyperfine field of that order, which would split it."]}, "run_times": {"this_property": ["r²SCAN single point with electric field gradients, 2 runs (36 atoms, spin-polarised, 800 eV cutoff): 2.3 min (128 k-points) and 4.3 min (224 k-points) on 16 vCPUs.", "r²SCAN single point (36 atoms, 250 k-points, spin-polarised): 2.6 min on 16 vCPUs (Intel Xeon).", "Together these used 2.5 vCPU-hours."]}}